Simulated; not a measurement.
{"formula": "K7SrGd2B15O30", "space_group": "R32", "property": "relaxed structure and formation energy", "method": {"name": "r²SCAN", "program": "dft", "known_error": "On oxides and halides in our tests, it missed measured formation enthalpies by 0.07 eV per atom and volumes by 1% on average. Its competing phases and elements may have used any of our builds. Put on one zero, their energies agreed within 0.13 meV per atom in nine of ten, but about one magnetic run in fifty ended in another state."}, "notes": ["A learned potential took the relaxation's first steps, and DFT finished it. No distortion of lower symmetry was looked for, except any that an order of spins or orbitals brings, so the crystal may be unstable against one.", "The hull is built from a list of measured and predicted phases of these elements, in the same method. Most of those were relaxed by a learned potential and then loosely by DFT, which in a few left the potential's cell as it was.", "A label such as K1 counts that element's sites, in the structure's order.", "Our list of phases has no other structure of this formula, so none was compared.", "The gap in r²SCAN is typically 20 to 30% too narrow, by our tests.", "r²SCAN can choose the wrong magnetic order, or give one to a crystal that really has none."], "caution": "Some of these results are doubtful; see the notes after them.", "structure": {"cell": {"a": 13.175, "c": 15.469}, "sites": [["K", "3a", 0, 0, 0], ["K", "9d", 0.4867, 0, 0], ["K", "9e", 0.4651, 0, 0.5], ["Sr", "3b", 0, 0, 0.5], ["Gd", "6c", 0, 0, 0.2719], ["B", "9d", 0.746, 0, 0], ["B", "18f", 0.0799, 0.5478, 0.2829], ["B", "18f", 0.1, 0.8715, 0.1307], ["O", "18f", 0.004, 0.8136, 0.0773], ["O", "18f", 0.0055, 0.4739, 0.2182], ["O", "18f", 0.038, 0.5999, 0.339], ["O", "18f", 0.043, 0.1446, 0.622], ["O", "18f", 0.0599, 0.1653, 0.196]], "relaxed_in": "r²SCAN", "before_relaxation": {"source": "a measured one from the Crystallography Open Database", "space_group": "R32", "cell": {"a": 13.148, "c": 15.417}, "sites": [["K", "3a", 0, 0, 0], ["K", "9d", 0.4886, 0, 0], ["K", "9e", 0.4649, 0, 0.5], ["Sr", "3b", 0, 0, 0.5], ["Gd", "6c", 0, 0, 0.2722], ["B", "9d", 0.7494, 0, 0], ["B", "18f", 0.0797, 0.5494, 0.2819], ["B", "18f", 0.0978, 0.8687, 0.1325], ["O", "18f", 0.0055, 0.817, 0.0775], ["O", "18f", 0.0088, 0.4823, 0.2138], ["O", "18f", 0.0348, 0.5973, 0.3397], ["O", "18f", 0.0483, 0.1453, 0.6213], ["O", "18f", 0.0616, 0.1672, 0.1977]]}}, "values": {"formation_energy_eV_per_atom": -2.722, "energy_above_hull_meV_per_atom": 5, "cohesive_energy_eV_per_atom": 6.25, "band_gap_eV": 4.84, "gap_is_direct": false, "least_direct_gap_eV": 4.85, "density_g_per_cm3": 2.82, "volume_Å3_per_atom": 14.09, "magnetic_order": "ferromagnetic", "kind_of_order_is_decided_in_this_method": false, "net_moment_μB_per_formula_unit": 14.0, "dimensions_of_bonding": 3, "is_polar": false, "nearest_neighbours_Å": {"B–O": 1.33, "Gd–O": 2.24, "Sr–O": 2.54, "K–O": 2.76}, "neighbours": {"K1": "6 O at 2.76 Å [6 more O at 3.58 Å]", "K2": "8 O (6 at 2.83 to 2.93 and 2 at 3.38 Å) [4 more O at 3.74 to 3.83 Å]", "K3": "8 O at 2.78 to 3.21 Å", "Sr": "6 O at 2.54 Å", "Gd": "6 O (3 at 2.24 and 3 at 2.36 Å) [GdO₆ octahedron, angles 77 to 106°]", "B1": "4 O (2 at 1.47 and 2 at 1.48 Å)", "B2 and B3": "3 O at 1.33 to 1.40 Å", "O1 and O3": "2 B at 1.38 to 1.48 Å (124° apart) and 2 K at 2.76 to 2.95 Å", "O2": "2 B at 1.40 Å (122° apart) and 2 K at 3.21 and 3.38 Å", "O4": "1 B at 1.34 Å, 1 Gd at 2.36 Å, 1 Sr at 2.54 Å and 1 K at 2.93 Å", "O5": "1 B at 1.33 Å, 1 Gd at 2.24 Å and 2 K at 2.83 and 2.86 Å"}, "shortest_distances_of_other_pairs_Å": {"K–B": 3.31, "Sr–Gd": 3.53, "K–Gd": 3.92}, "lowest_mixture_of_other_formulas": [{"formula": "K2B4O7", "space_group": "P-1", "share_of_atoms": 0.65, "formation_energy_eV_per_atom": -2.569, "structure_is_from": "the Materials Project"}, {"formula": "GdBO3", "space_group": "C2/c", "share_of_atoms": 0.182, "formation_energy_eV_per_atom": -3.31, "structure_is_from": "the Materials Project"}, {"formula": "KBO2", "space_group": "R-3c", "share_of_atoms": 0.091, "formation_energy_eV_per_atom": -2.467, "structure_is_from": "the Materials Project"}, {"formula": "KSr4(BO3)3", "space_group": "Ama2", "share_of_atoms": 0.077, "formation_energy_eV_per_atom": -2.992, "structure_is_from": "the Materials Project"}], "energy_above_that_mixture_meV_per_atom": 5}, "measured": ["Measured at an unlisted temperature: a = 13.148 Å and c = 15.417 Å (Mutailipu et al., Journal of the American Chemical Society, 2017; COD 4126822). The relaxed volume is 0.8% larger. In the measured cell, the relaxed fractional coordinates put every atom within 0.12 Å of its measured place.", "Measured: volume 13.99 Å³/atom (296 K, diffraction)."], "notes_on_the_results": {"notes": ["Through its 6 O, Sr shares faces with 2 Gd, and corners with 6 B. Through its 6 O, Gd shares a face with 1 Sr, and corners with 6 B. Through its 4 O, B1 shares corners with 4 B (B–O–B 124°). Through its 3 O, B2 shares corners with 1 Sr, 1 Gd and 2 B (B–O–B 122 to 124°). Through its 3 O, B3 shares corners with 1 Gd and 2 B (B–O–B 122 to 124°). That count leaves out K.", "The formation energy is relative to bcc K, fcc Sr (ferromagnetic in r²SCAN, unlike the real metal; the moments lower that metal by about 8 meV per Sr atom), ferromagnetic hcp Gd, α-rhombohedral B and O₂ molecules.", "The relaxed crystal is itself among the listed phases, and the Materials Project or the COD lists a sample in its space group.", "The magnetic order is undecided, since the lowest states are too close to rank with confidence. The spins lie 7.1 Å or more apart and hardly couple, so they would be paramagnetic at all but the lowest temperatures.", "The band gap runs from the top of the valence bands at a point near k = (0, 0.06, 0.11) in the majority spin to the bottom of the conduction bands at Γ in the other. At their nearest, the two edges' k-points lie 0.05 Å⁻¹ apart. The least direct gap within one spin lies at Γ. Here k is in the reciprocal axes of the conventional cell."]}, "run_times": {"relaxation_and_ground_state": ["The learned potential PET-OMat, first guess at the structure, which DFT may not use (55 atoms): 17 s on 4 vCPUs (AMD EPYC).", "r²SCAN single point, 12 runs (spin-polarised): from 18 s (55 atoms, 16 k-points, light settings) to 50 s (110 atoms, 8 k-points, light settings) on 16 vCPUs (AMD EPYC), summing to 6.6 min.", "r²SCAN relaxation (55 atoms, 3×3×3 k-mesh, spin-polarised, 7 steps): 61 s on 16 vCPUs (AMD EPYC).", "r²SCAN single point with band energies, 2 runs (55 atoms, 54 k-points, spin-polarised): 39 s (bands at 15 k-points) and 91 s (bands at 28 k-points) on 16 vCPUs (AMD EPYC).", "Together these used 2.6 vCPU-hours."]}}